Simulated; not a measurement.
{"formula": "ZrAuGe", "space_group": "Pnma", "property": "electric field gradients and quadrupole couplings", "method": {"name": "r²SCAN", "program": "dft", "known_error": "These runs use's own PAW data, which differ from the ground state's."}, "notes": ["The gradients are for atoms at rest. Vzz is the tensor's principal value of largest size. A coupling is the size of eQVzz/h, for the isotope's tabulated quadrupole moment Q (Stone, IAEA, INDC(NDS)-0833, 2021).", "Spin–orbit coupling is left out, which can move the gradients at and beside Au. In our tests it moved some heavy elements' by next to nothing, and Bi's in Bi₂Se₃ by over half."], "caution": "Some of these results are doubtful; see the notes after them.", "structure": {"cell": {"a": 6.724, "b": 4.133, "c": 7.862}, "sites": [["Zr", "4c", 0.0167, 0.25, 0.1873], ["Au", "4c", 0.1702, 0.25, 0.5767], ["Ge", "4c", 0.2669, 0.25, 0.8917]], "relaxed_in": "r²SCAN", "starting_structure": "a calculated one from the Alexandria database"}, "values": {"sites": {"Zr": {"Vzz_1e21_V_per_m2": -4.0, "asymmetry": 0.35, "isotope": "91Zr", "quadrupole_coupling_size_MHz": 17.0, "highest_NQR_line_MHz": 4.99}, "Au": {"Vzz_1e21_V_per_m2": 9.07, "asymmetry": 0.49, "Vzz_axis": "at 38° to its shortest bond (to Ge)", "isotope": "197Au", "quadrupole_coupling_size_MHz": 120, "highest_NQR_line_MHz": 62.3}, "Ge": {"Vzz_1e21_V_per_m2": 7.94, "asymmetry": 0.4, "isotope": "73Ge", "quadrupole_coupling_size_MHz": 37.6, "highest_NQR_line_MHz": 6.19}}}, "ground_state": {"method": "r²SCAN", "program": "dft", "energy_above_hull_meV_per_atom": 38, "magnetic_order": "none"}, "notes_on_the_results": {"notes": ["By Löwdin's projections in the DFT code, Au's d orbitals hold 9.54 electrons, and dxy + dx²−y² − (dxz + dyz)/2 − dz² is −0.03, with z along the axis of Vzz. These counts move charge from anions to cations, so they compare only between sites with like neighbours, and to about 0.03 electron. A positive imbalance makes Vzz more positive, but uneven p orbitals, which aren't counted, often outweigh it.", "The gradient at Au is less sure than the known error says. Those of linear gold(I) were 11 to 38% too small, and those of square-planar gold(III) up to 1.9 mm/s off, most of all where the measured one is near zero.", "At Zr and Ge, a coarser mesh of k-points may change the gradient by up to a quarter, or by 0.04 × 10²¹ V/m² where it is small."]}, "run_times": {"this_property": ["r²SCAN single point with electric field gradients (12 atoms, 840 k-points): 2.2 min on 4 vCPUs (Intel Xeon).", "r²SCAN single point with electric field gradients on a coarser k-mesh as a check (12 atoms, 420 k-points): 30 s on 4 vCPUs (Intel Xeon).", "r²SCAN single point (12 atoms, 420 k-points): 20 s on 16 vCPUs (Intel Xeon).", "Together these used 16 vCPU-minutes."]}}